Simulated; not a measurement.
{"subject": "A step of wet etching: the Si–H bond of SiH₃–H, attacked in water by HF₂⁻, with 3 further water molecules", "context": "The molecule can be a dissolved product of etching. The etchant is met in buffered and dilute HF. Clusters and etchants are crossed systematically, so this needn't be a workable etch, and one step's rate isn't a film's etch rate.", "cluster_smiles": "[SiH3:1][H:2]", "etchant_smiles": "[F-:3].F", "numbered_atoms": "1 is the centre, 2 leaves it, and 3 or an atom like it attacks. Protons on N, O, S and halogens are free to move, so the names are of the starting forms.", "total_charge": -1, "method": {"search": "A learned potential (OrbMol-v2), with a correction for the solvent that we fitted to DFT, searched at random for the complexes, intermediates and saddles, with protons passing directly or by way of the other molecules. It kept only paths on which the named etchant breaks the named bond, though a water may bind the centre too, and which leave the cluster's other bonds whole. So an attack by another of the molecules, on another bond or on a capping group may be faster. Most of that search ran on a quicker network that we taught to copy the potential, which then refined the lowest. All structures are closed shells, so no path by way of radicals, or of the solid's own electrons and holes, was searched.", "structures_and_vibrations": "B3LYP-D4 in PySCF, in a C-PCM continuum of water with SMD's radii (but at least 2 Å for metals), then converged the lowest candidates, followed each saddle downhill to both its ends by relaxations in short steps, and gave the vibrations, by differences of its forces. Its basis is def2-SVP on H to F, and def2-TZVP on heavier atoms without the main groups' f functions, with diffuse functions on N, chalcogens and halogens. Every structure, vibration and energy here is from DFT or beyond. ", "energies": "Final energies are single points by PySCF, in the def2-TZVPD basis with density fitting, in SMD's continuum of water at 25 °C, with SMD18's radii for Br and I and at least 2 Å for each metal. Elements past Kr have def2's scalar-relativistic core potentials, and there is no other relativity, no spin–orbit coupling and no counterpoise correction. The second continuum is C-PCM, with 1.2 times the van der Waals radii (1.32 Å for H, and at least 2.4 Å for metals) and no surface tensions. The values in a vacuum are on the same structures. There most ions with two or more negative charges don't bind their last electrons, which only the basis holds in. CCSD(T) is a composite estimate of its basis limit in a vacuum, with ωB97M-V's solvation energy added: Hartree–Fock in quadruple zeta, MP2's correlation extrapolated from triple and quadruple zeta (both by PySCF), and Psi4's DLPNO-CCSD(T) less its local MP2 in triple zeta, with its normal cut-offs, but for a tight one on pairs and looser ones on triples. The bases are jun-cc-pV(n+d)Z for H, B to F and Al to Cl, cc-pwCVnZ for the d block, and aug-cc-pwCVnZ less its highest diffuse shell for the heavier p block, with core potentials from Cu on. The d block's outer cores and the heavier p block's d shells are correlated, and other cores are frozen. On 14 small reactions of ours, the local approximation was 0.014 eV (0.6% of their mean size) from canonical CCSD(T) on average, and at most 0.04 eV (3%), and bound every complex a little too weakly.", "charges_and_bond_orders": "Charges, Wiberg's bond orders (both in intrinsic atomic orbitals) and frontier levels are ωB97M-V's in SMD. Atoms are numbered by their lines in that point's own structure, and angles are in degrees.", "free_energies": "A free energy adds to each method's energy the zero-point and thermal terms of a rigid rotor and harmonic oscillator, with Grimme's free-rotor entropy for soft modes, at 1 mol/L. Each state is the lowest arrangement that was found for it, with no symmetry number or entropy of conformers, so values are for one bond. Changes of conformer and of hydrogen bonds, the moves of protons away from an intermediate's centre or within the reactants' and products' complexes, and a metal's uptake of water are all taken to be fast.", "barriers_and_rates": "The barrier is the largest rise in free energy along the path, from the separate reactants, their complex, or any intermediate that is reached before that rise's top. B3LYP-D4, with estimated thermal terms, judges which minima off the path are so reached. But where such a minimum seemed deep enough to raise the barrier, and its way in lay within about 30 kJ/mol of that top, ωB97M-V at 25 °C settles it for all methods. Every method's barrier is along the path that is lowest by ωB97M-V, which needn't be its own lowest. Rates are Eyring's, with no tunnelling or recrossing. The continuum is that of pure water at 25 °C at every temperature, which is a rough stand-in for a hot or concentrated bath, and its own entropy is counted in the energy. Bringing molecules together costs a gas's entropy here, so a barrier from the separate reactants probably grows too fast with temperature, by roughly 15 kJ/mol in 100 K, and these rates give no reliable activation energy."}, "known_errors": "These calculations missed their check against measurements, in every method. On 31 measured rates of molecules in water, ωB97M-V's barriers are 13 kJ/mol (17%) off on average, which is over a hundredfold in rate. It orders 49 of 53 clearly different pairs of molecules' rates rightly, but its differences are about as far off as the measured ones are large. Against 19 etch rates of Si, Ge and their compounds, each taken as one site's barrier, it's 27 kJ/mol (30%) off, and orders only 16 of 21 clear pairs rightly, so it doesn't predict selectivities. Its 22 activation energies are 30 kJ/mol (51%) too low on average. No molecule tested an oxidation, fluoride's attack on Si, or any bond of Si or Ge but Si–O, and nothing tested HfO₂, ZrO₂, a low-k film or any III–V compound but AlN. For Si–Si and Si–H bonds, ωB97M-V's barriers are 4 kJ/mol (5%) off on average against five etch rates of silicon, in baths with no oxidant. In our own tests, three new searches in place of the one, with an earlier and less thorough way of following them up, moved 102 barriers by 4 kJ/mol (6%) on average, 13 of them by over 10, and by at most 26. Converging and vibrating the structures again in a triple-zeta basis on every atom moved 21 smaller cases' barriers by 1.2 kJ/mol (1.4%) on average, and by at most 4. The forces leave out the grid's response. Adding it, on a finer grid, moved 34 structures' free energies by 0.3 kJ/mol on average (0.4% of a typical barrier), and by at most 3.", "separate_reactants": {"about": "The zero of every level is the cluster alone at 1 mol/L, and the etchant together with its waters at 1 mol/L, each in the continuum. The etchant's waters are arranged as in a further search, for forms with fewer hydrogen bonds, whose softer vibrations lower the free energy. ", "cluster": {"centre": "Si1", "centre's_charge": 0.59, "centre's_neighbours": [{"atoms": "Si1–H2", "group": "H, which leaves", "length_ang": 1.484, "bond_order": 0.97, "charge": -0.15}, {"atoms": "Si1–H3", "group": "H", "length_ang": 1.484, "bond_order": 0.97, "charge": -0.15, "angle_from_the_leaving_atom": 109}, {"atoms": "Si1–H4", "group": "H", "length_ang": 1.484, "bond_order": 0.97, "charge": -0.15, "angle_from_the_leaving_atom": 109}, {"atoms": "Si1–H5", "group": "H", "length_ang": 1.484, "bond_order": 0.97, "charge": -0.15, "angle_from_the_leaving_atom": 109}], "highest_filled_eV": -12.002, "lowest_empty_eV": 1.336}, "etchant_with_its_waters": {"molecules": "HF₂⁻ + 3 H₂O", "highest_filled_eV": -11.33, "imaginary_modes_counted_as_real_per_cm": ["52i"]}}, "mechanism": "associative: the centre takes a new group, and the bond breaks afterwards", "lowest_path_found": [{"point": "the reactants' complex", "molecules": "HF₂⁻ + SiH₄ + 3 H₂O", "free_energy_at_25_C_kJ_per_mol": {"ωB97M-V": 34.6, "PBE0-D3(BJ)": 31.4, "r²SCAN-D4": 30.4, "LC-ωPBE-D3(BJ)": 34.9, "CCSD(T)": 38.4, "ωB97M-V in C-PCM": 32.0}, "energy_without_thermal_terms_by_ωB97M-V_kJ_per_mol": -12.6, "centre": "Si1", "centre's_charge": 0.57, "centre's_neighbours": [{"atoms": "Si1–H2", "group": "H, which leaves", "length_ang": 1.485, "bond_order": 0.96, "charge": -0.14}, {"atoms": "Si1–H8", "group": "H", "length_ang": 1.481, "bond_order": 0.97, "charge": -0.14, "angle_from_the_leaving_atom": 109}, {"atoms": "Si1–H9", "group": "H", "length_ang": 1.483, "bond_order": 0.96, "charge": -0.15, "angle_from_the_leaving_atom": 109}, {"atoms": "Si1–H10", "group": "H", "length_ang": 1.483, "bond_order": 0.97, "charge": -0.14, "angle_from_the_leaving_atom": 109}], "imaginary_modes_counted_as_real_per_cm": ["26i"]}, {"point": "saddle 1", "what": "Between the two ends of its descents, Si1–F4 forms, H12 moves from F4 to O7 and H16 moves from O7 to F3.", "unstable_mode_per_cm": "101i", "that_mode_mostly_changes": ["Si1–F4"], "free_energy_at_25_C_kJ_per_mol": {"ωB97M-V": 79.3, "PBE0-D3(BJ)": 76.7, "r²SCAN-D4": 74.9, "LC-ωPBE-D3(BJ)": 80.9, "CCSD(T)": 89.3, "ωB97M-V in C-PCM": 74.3}, "energy_without_thermal_terms_by_ωB97M-V_kJ_per_mol": 24.7, "centre": "Si1", "centre's_charge": 0.63, "centre's_neighbours": [{"atoms": "Si1–H2", "group": "H, which leaves", "length_ang": 1.484, "bond_order": 0.94, "charge": -0.18}, {"atoms": "Si1–F4", "group": "F", "length_ang": 2.299, "bond_order": 0.14, "charge": -0.75, "hydrogen_bonds_accepted": 1, "angle_from_the_leaving_atom": 79}, {"atoms": "Si1–H8", "group": "H", "length_ang": 1.481, "bond_order": 0.94, "charge": -0.17, "angle_from_the_leaving_atom": 116}, {"atoms": "Si1–H9", "group": "H", "length_ang": 1.517, "bond_order": 0.88, "charge": -0.23, "angle_from_the_leaving_atom": 101}, {"atoms": "Si1–H10", "group": "H", "length_ang": 1.481, "bond_order": 0.95, "charge": -0.16, "angle_from_the_leaving_atom": 116}], "other_changing_bonds": [{"atoms": "F3–H16", "length_ang": 1.044, "bond_order": 0.51}, {"atoms": "F4–H12", "length_ang": 1.451, "bond_order": 0.19}, {"atoms": "O7–H12", "length_ang": 1.029, "bond_order": 0.65}, {"atoms": "O7–H16", "length_ang": 1.348, "bond_order": 0.31}]}, {"point": "intermediate 1", "what": "an adduct", "molecules": "SiH₄F⁻ + HF + 3 H₂O", "free_energy_at_25_C_kJ_per_mol": {"ωB97M-V": 72.4, "PBE0-D3(BJ)": 69.9, "r²SCAN-D4": 67.5, "LC-ωPBE-D3(BJ)": 76.5, "CCSD(T)": 80.6, "ωB97M-V in C-PCM": 63.9}, "energy_without_thermal_terms_by_ωB97M-V_kJ_per_mol": 10.2, "centre": "Si1", "centre's_charge": 0.7, "centre's_neighbours": [{"atoms": "Si1–H2", "group": "H, which leaves", "length_ang": 1.573, "bond_order": 0.77, "charge": -0.29}, {"atoms": "Si1–F3", "group": "F", "length_ang": 1.901, "bond_order": 0.28, "charge": -0.7, "hydrogen_bonds_accepted": 1, "angle_from_the_leaving_atom": 178}, {"atoms": "Si1–H8", "group": "H", "length_ang": 1.49, "bond_order": 0.92, "charge": -0.19, "angle_from_the_leaving_atom": 94}, {"atoms": "Si1–H9", "group": "H", "length_ang": 1.492, "bond_order": 0.91, "charge": -0.2, "angle_from_the_leaving_atom": 93}, {"atoms": "Si1–H10", "group": "H", "length_ang": 1.492, "bond_order": 0.91, "charge": -0.2, "angle_from_the_leaving_atom": 93}]}, {"point": "saddle 2", "what": "Between the two ends of its descents, Si1–H2 breaks and H11 moves from F4 to H2.", "unstable_mode_per_cm": "542i", "that_mode_mostly_changes": ["F4–H11", "H2–H11", "Si1–H2"], "free_energy_at_25_C_kJ_per_mol": {"ωB97M-V": 78.1, "PBE0-D3(BJ)": 72.2, "r²SCAN-D4": 63.1, "LC-ωPBE-D3(BJ)": 82.3, "CCSD(T)": 87.5, "ωB97M-V in C-PCM": 75.4}, "energy_without_thermal_terms_by_ωB97M-V_kJ_per_mol": 25.6, "centre": "Si1", "centre's_charge": 0.89, "centre's_neighbours": [{"atoms": "Si1–H2", "group": "H, which leaves", "length_ang": 1.779, "bond_order": 0.39, "charge": -0.26}, {"atoms": "Si1–F3", "group": "F", "length_ang": 1.735, "bond_order": 0.42, "charge": -0.65, "hydrogen_bonds_accepted": 1, "angle_from_the_leaving_atom": 177}, {"atoms": "Si1–H8", "group": "H", "length_ang": 1.48, "bond_order": 0.92, "charge": -0.19, "angle_from_the_leaving_atom": 87}, {"atoms": "Si1–H9", "group": "H", "length_ang": 1.482, "bond_order": 0.91, "charge": -0.18, "angle_from_the_leaving_atom": 82}, {"atoms": "Si1–H10", "group": "H", "length_ang": 1.48, "bond_order": 0.91, "charge": -0.19, "angle_from_the_leaving_atom": 86}], "other_changing_bonds": [{"atoms": "H2–H11", "length_ang": 0.996, "bond_order": 0.41}, {"atoms": "F4–H11", "length_ang": 1.162, "bond_order": 0.39}]}, {"point": "the products' complex", "molecules": "SiH₃F₂⁻ + H₂ + 3 H₂O", "free_energy_at_25_C_kJ_per_mol": {"ωB97M-V": -56.8, "PBE0-D3(BJ)": -42.3, "r²SCAN-D4": -55.8, "LC-ωPBE-D3(BJ)": -45.9, "CCSD(T)": -53.6, "ωB97M-V in C-PCM": -61.9}, "energy_without_thermal_terms_by_ωB97M-V_kJ_per_mol": -97.1, "centre": "Si1", "centre's_charge": 1.11, "centre's_neighbours": [{"atoms": "Si1–H2", "group": "H₂, which leaves", "length_ang": 3.692, "bond_order": 0, "charge": -0.0}, {"atoms": "Si1–F3", "group": "F", "length_ang": 1.747, "bond_order": 0.45, "charge": -0.69, "hydrogen_bonds_accepted": 0}, {"atoms": "Si1–F4", "group": "F", "length_ang": 1.854, "bond_order": 0.36, "charge": -0.64, "hydrogen_bonds_accepted": 2}, {"atoms": "Si1–H8", "group": "H", "length_ang": 1.485, "bond_order": 0.9, "charge": -0.22}, {"atoms": "Si1–H9", "group": "H", "length_ang": 1.485, "bond_order": 0.9, "charge": -0.22}, {"atoms": "Si1–H10", "group": "H", "length_ang": 1.486, "bond_order": 0.9, "charge": -0.22}], "imaginary_modes_counted_as_real_per_cm": ["15i"]}], "barrier": {"at_25_C_kJ_per_mol": {"ωB97M-V": 79.3, "PBE0-D3(BJ)": 76.7, "r²SCAN-D4": 74.9, "LC-ωPBE-D3(BJ)": 82.3, "CCSD(T)": 89.3, "ωB97M-V in C-PCM": 75.4}, "range_over_the_methods_kJ_per_mol": 14.4, "that_range_as_percent_of_ωB97M-V's_barrier": 18, "by_ωB97M-V_it_runs": "from the separate reactants to saddle 1", "its_parts_by_ωB97M-V_kJ_per_mol": {"energy_in_a_vacuum": 38.0, "the_continuum": -13.2, "zero_point_energy": 8.6, "thermal_enthalpy": -4.6, "minus_T_times_entropy": 50.5}, "the_same_rise_by_the_structures'_B3LYP-D4_kJ_per_mol": 83.2}, "rates": [{"celsius": 25, "barrier_by_ωB97M-V_kJ_per_mol": 79.3, "log10_of_the_rate_per_second_with_1_mol_per_L_of_etchant": {"ωB97M-V": -1.1, "PBE0-D3(BJ)": -0.6, "r²SCAN-D4": -0.3, "LC-ωPBE-D3(BJ)": -1.6, "CCSD(T)": -2.8, "ωB97M-V in C-PCM": -0.4}, "log10_of_the_dilute_rate_constant_from_the_separate_reactants_by_ωB97M-V_L_per_mol_s": -1.1}, {"celsius": 80, "barrier_by_ωB97M-V_kJ_per_mol": 88.3, "log10_of_the_rate_per_second_with_1_mol_per_L_of_etchant": {"ωB97M-V": -0.2, "PBE0-D3(BJ)": 0.2, "r²SCAN-D4": 0.5, "LC-ωPBE-D3(BJ)": -0.7, "CCSD(T)": -1.7, "ωB97M-V in C-PCM": 0.4}}], "net_reaction": {"about": "That bond's reaction with the neutral reagent, between separate molecules in the continuum with no explicit water, each at 1 mol/L but for water, which is pure. Against eight measured equilibria, ωB97M-V's net reactions are 28 kJ/mol (109%) too favourable for the four in which HF replaces a borate's OH, and 6 (47%) off on average for the rest. Against the NBS tables (Wagman et al., J. Phys. Chem. Ref. Data 11, Suppl. 2, 1982), ωB97M-V in SMD hydrates a lone HF 14 kJ/mol (43%) too weakly, and a water 4 kJ/mol (16%) too strongly, which by itself makes the side with HF too high.", "smiles": "F + [SiH4] >> F[SiH3] + [H][H]", "free_energy_at_25_C_kJ_per_mol": {"ωB97M-V": -87.5, "PBE0-D3(BJ)": -78.3, "r²SCAN-D4": -92.1, "LC-ωPBE-D3(BJ)": -82.3, "CCSD(T)": -87.3, "ωB97M-V in C-PCM": -92.0}, "energy_without_thermal_terms_by_ωB97M-V_kJ_per_mol": -84.5}, "starts_in_the_search": 10864, "series": ["Si–H, with H or SiH₃ on the centre, in which what changes is the number of SiH₃ groups on the centre", "Si–H, with H or GeH₃ on the centre, in which what changes is the number of GeH₃ groups on the centre", "Si–H, with H or OH on the centre, in which what changes is the number of OH groups on the centre", "Si–H, with H or F on the centre, in which what changes is the number of F groups on the centre", "Si–H, with H or NH₂ on the centre, in which what changes is the number of NH₂ groups on the centre", "Si–H, with H or CH₃ on the centre, in which what changes is the number of CH₃ groups on the centre", "SiH₃–H with each etchant"], "structures_ang": {"the separate cluster": ["Si 0.000 0.000 0.000", "H 0.096 1.354 0.601", "H 1.251 -0.303 -0.740", "H -0.196 -1.005 1.074", "H -1.151 -0.045 -0.936"], "the reactants' complex": ["Si -0.428 -2.158 1.048", "H -1.082 -3.491 1.073", "F -2.162 1.368 -1.373", "F -0.471 0.533 -2.662", "O 1.780 0.088 -1.364", "O 1.369 1.041 1.168", "O -1.336 1.786 1.201", "H -1.020 -1.341 -0.038", "H 1.024 -2.334 0.806", "H -0.638 -1.487 2.353", "H -1.339 0.958 -2.004", "H 1.905 -0.873 -1.332", "H 0.934 0.221 -1.864", "H 1.939 1.819 1.262", "H 1.548 0.703 0.253", "H -0.386 1.533 1.194", "H -1.638 1.633 0.280"], "saddle 1": ["Si -2.205 0.114 -0.099", "H -1.178 0.895 -0.833", "F 2.355 2.318 0.190", "F -1.211 1.266 1.625", "O 1.500 -1.684 0.423", "O 1.027 -0.632 -2.081", "O 1.222 0.779 1.627", "H -1.707 -1.006 0.733", "H -2.858 -0.639 -1.242", "H -3.354 0.881 0.436", "H 0.747 -2.242 0.670", "H 0.212 0.978 1.631", "H 1.309 -1.396 -0.501", "H 0.595 -1.215 -2.724", "H 0.374 0.067 -1.910", "H 1.855 1.644 0.810", "H 1.318 -0.128 1.245"], "intermediate 1": ["Si -0.543 -0.329 -1.825", "H -0.815 -1.877 -1.762", "F -0.191 1.540 -1.838", "F -1.163 3.207 1.854", "O 0.598 2.111 0.607", "O 0.048 -2.608 0.661", "O 1.151 -0.303 1.760", "H -1.044 -0.184 -3.221", "H 0.920 -0.499 -1.591", "H -1.465 -0.043 -0.687", "H -0.432 2.735 1.325", "H 0.798 1.221 0.999", "H 0.312 1.936 -0.329", "H -0.722 -2.893 1.177", "H -0.308 -2.435 -0.238", "H 2.106 -0.469 1.750", "H 0.750 -1.111 1.357"], "saddle 2": ["Si 0.959 1.172 1.042", "H -0.532 1.827 1.757", "F 2.461 0.583 0.401", "F -2.434 1.146 1.001", "O -2.095 -0.277 -1.236", "O 2.233 -1.421 -1.551", "O -0.307 -2.313 -0.801", "H 0.446 1.663 -0.256", "H 1.585 2.132 1.981", "H 0.506 -0.143 1.548", "H -1.402 1.502 1.398", "H -1.714 0.336 -1.883", "H -2.227 0.266 -0.421", "H 2.402 -0.713 -0.901", "H 1.337 -1.751 -1.309", "H -0.267 -2.440 0.159", "H -0.950 -1.571 -0.929"], "the products' complex": ["Si -1.707 -1.838 0.471", "H 0.492 -0.297 -2.061", "F -2.775 -3.088 -0.120", "F -0.574 -0.511 1.100", "O -0.504 2.009 0.181", "O 2.196 2.038 -0.361", "O 2.155 -0.579 0.728", "H -0.512 -2.504 -0.107", "H -2.416 -0.785 -0.301", "H -2.087 -2.097 1.884", "H -0.593 1.097 0.545", "H -0.754 2.597 0.909", "H 2.274 0.308 0.325", "H 2.299 2.023 -1.324", "H 1.221 2.110 -0.211", "H 1.189 -0.631 0.880", "H 0.098 0.148 -2.537"]}, "run_times": ["search by a learned potential (OrbMol-v2) plus a model of solvation, 2 runs (12 to 17 atoms): 333 to 693 s each on 16 vCPUs (AMD EPYC, Intel Xeon).", "convergence of saddles, with the descents to their ends, by B3LYP-D4 in C-PCM water, in PySCF, 3 runs (17 atoms): 318 to 653 s each on 4 vCPUs (AMD EPYC, Intel Xeon).", "relaxation of the lowest candidates by B3LYP-D4 in C-PCM water, in PySCF, 8 runs (2 to 17 atoms): 12 to 277 s each on 4 vCPUs (AMD EPYC, Intel Xeon).", "vibrations by B3LYP-D4 in C-PCM water, in PySCF, 5 runs (17 atoms): 90 to 198 s each on 16 vCPUs (AMD EPYC).", "search by a learned potential (OrbMol-v2) plus a model of solvation, 4 runs (2 to 5 atoms): 11 to 16 s each on 4 vCPUs (AMD EPYC).", "vibrations by B3LYP-D4 in C-PCM water, in PySCF, 5 runs (2 to 12 atoms): 4 to 189 s each on 4 vCPUs (AMD EPYC).", "def2-TZVPD single points in PySCF, in four functionals in SMD water, and in ωB97M-V also in C-PCM and a vacuum, 10 runs (2 to 17 atoms): 5 to 229 s each on 4 vCPUs (AMD EPYC, Intel Xeon)."]}